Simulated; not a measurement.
{"formula": "Fe2NiPd", "space_group": "P4/mmm", "property": "band gap", "method": {"name": "HSE06, without phonons or spin–orbit coupling", "program": "dft", "known_error": "In our tests HSE06 closed several narrow gaps, of up to 0.3 eV, and an optical one of 0.75 eV. A zero can also be false where the real crystal has a lower symmetry."}, "notes": ["The remaining notes are on the crystal's structure and ground state.", "r²SCAN puts the magnetic metals Cr, Fe and Co too low in energy beside many of their compounds, so one that has been made can seem unstable, most of all where that element is among its competing phases.", "r²SCAN can give a metal moments that are too large, or that the real one lacks, and can choose the wrong order."], "structure": {"cell": {"a": 3.669, "c": 3.703}, "sites": [["Fe", "2e", 0, 0.5, 0.5], ["Ni", "1a", 0, 0, 0], ["Pd", "1c", 0.5, 0.5, 0]], "relaxed_in": "r²SCAN", "starting_structure": "a calculated one from the Alexandria database"}, "values": {"band_gap_eV": 0.0}, "ground_state": {"method": "r²SCAN", "program": "dft", "energy_above_hull_meV_per_atom": 29, "band_gap_eV": 0.0, "magnetic_order": "ferromagnetic"}, "notes_on_the_results": {"notes": ["Neither spin has a gap at the Fermi level in HSE06."]}, "run_times": {"this_property": ["HSE06 single point with band energies (4 atoms, 384 k-points, bands at 3 k-points, spin-polarised): 19 s on 16 vCPUs (AMD EPYC).", "HSE06 single point (4 atoms, 384 k-points, spin-polarised): 21 s on 16 vCPUs (AMD EPYC).", "Together these used 11 vCPU-minutes."]}}